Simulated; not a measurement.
{"subject": "InGaZnO₄ with Al on 11.1% of the In sites (1.4×10²¹ cm⁻³)", "series": ["Dopants on 11.1% of the In sites of InGaZnO₄ (1.4×10²¹ cm⁻³)", "Al on In in InGaZnO₄"], "host": {"name": "InGaZnO₄", "space_group": "R3m", "conventional_vectors_ang": {"a": [-1.655, 2.867, 0.0], "b": [3.311, 0.0, 0.0], "c": [0.0, 0.0, -25.765]}, "about": "Its lattice was relaxed beforehand in our DFT code, with r²SCAN. It's a crystal with its Ga and Zn in separate layers. Real IGZO has those mixed, and in transistors is mostly amorphous.", "conduction_edge_at": "Γ", "valence_edge_at": "0.33 of the way from Γ to Z"}, "cell": {"about": "One neutral dopant in a periodic cell with the undoped lattice, so the dopants form an ordered array, all of them substitutional, with no pairs, clusters or compensating defects. It doesn't show whether so much can be dissolved, or how much of it would be active in a real sample. In particular, one neutral dopant can't form a negative DX centre by taking another's electron.", "formula": "Zn9In8Ga9O36Al", "nearest_dopants_apart_ang": 9.9, "vectors_ang": [[-4.966, 8.601, 0.0], [9.932, 0.0, 0.0], [4.966, -0.956, -8.588]]}, "structure": {"method": "r²SCAN in VASP 6.6.1 (our patched build), on a k-mesh of 3×3×3, through Γ, with our own optimiser. PBEsol first relaxed 6 starts with no symmetry in a cell of 63 atoms: the dopant on its site, with its neighbours moved out or in, with a bond broken in either of two ways, and shaken. r²SCAN then relaxed the lowest few there, each with the symmetry that it nearly had, and the best once more with no symmetry and a bond stretched. A form with less symmetry is taken only if it's lower by about 0.03 eV. In r²SCAN, a dopant whose valence differs from the replaced atom's began with a moment, and unless one is given lost it, or was lower without it. A hybrid's own relaxation, which wasn't run, might trap a carrier that this leaves free.", "site": "In site, beside 6 O", "point_group": "m", "dopant's_move_ang": 0.01, "bonds_ang": ["O 1.980", "O 1.980", "O 1.989", "O 1.993", "O 1.993", "O 2.008"], "the_replaced_atom's_bonds_ang": ["O 2.185", "O 2.185", "O 2.185", "O 2.191", "O 2.191", "O 2.191"], "atoms_near_the_dopant_ang": ["Al 0.000 0.000 0.000", "O 1.477 0.861 1.000", "O -1.477 0.861 1.000", "O 0.000 -1.709 1.017", "O 1.477 -0.856 -1.029", "O -1.477 -0.856 -1.029", "O 0.000 1.718 -1.040", "O 0.000 -0.003 -3.177", "In 1.631 -2.822 0.001", "In -1.632 -2.822 0.001", "In 3.264 0.004 0.001", "In -3.264 0.004 0.001", "In -1.631 2.832 -0.004", "In 1.631 2.832 -0.004", "Zn 1.625 0.939 2.971", "Zn -1.626 0.939 2.971", "Zn 0.000 -1.870 2.994", "Ga 1.641 -0.938 -2.996", "Ga -1.641 -0.938 -2.996", "Ga 0.000 1.892 -2.998", "O 0.000 0.015 3.648", "O 3.294 -1.902 1.054", "O -3.295 -1.902 1.054", "O 0.000 3.806 1.060", "O 0.000 -3.817 -1.039", "O 3.310 1.919 -1.035", "O -3.311 1.919 -1.035"], "notes": ["This cell's shape keeps only a mirror of the crystal's symmetry."]}, "lattice_strain": {"method": "r²SCAN in VASP 6.6.1 (our patched build): the doped cell's stress, less the undoped cell's and corrected for the plane waves' cutoff and the forces left on its atoms, over the host's stiffness. This is the strain that would free the cell, to first order, averaged over the dopant's orientations. It includes the free carriers' own effect. The bands below are at the undoped lattice, and the gap's further change is the undoped host's under this strain, in r²SCAN.", "known_error": "Against measured lattices, for 17 dopants in Si, Ge, diamond, GaAs, GaSb and two oxides, the median error in the strain over the dopants' density was 0.25 Å³, or 9%, with every sign right, which passed our check. In those oxides, Nb's in SrTiO₃ was 1% too large, and Sn's in In₂O₃ 37% too small. It has no layered host.", "mean_linear_strain_percent": -0.501, "by_axis_percent": {"across c": -0.68, "along c": -0.143}, "linear_strain_over_the_dopants'_density_ang3": -3.68, "gap's_further_change_eV": 0.049}, "bands": {"method": "Each method is a self-consistent run in VASP 6.6.1 (our patched build) on the structure above, with a Gaussian smearing of 0.08 eV and no spin–orbit coupling. Our own script unfolds its orbitals by projecting them on the host's Bloch states. A doped cell's band edge is where most of the weight of the host's edge state has gone, so the dopant's own states may lie in the gap beyond it. Where the dopant splits degenerate states, an edge or valley is the mean of those that fold onto one k-point of the cell. Changes are from the same cell with no dopant, and an edge's own shift is against the mean potential at the cores of the host's atoms beyond the dopant's neighbours. A share on an atom is that of the weight within all the atoms' spheres. Carriers count as free where over half of their orbital (or 35%, if that gives a whole number of them) lies on the host's few states nearest the edge, or nearly all on its nearest dozen, and the edge itself holds some. Two filled orbitals that share one such state evenly count as one. The plane waves reach 430 eV, with the PAW files Al_GW, Ga_d_GW, In_d_GW, O_GW and Zn_GW. The array folds host states near the conduction edge onto each other, and the dopant's self-consistent potential mixes them. The scattering potential is the root-mean-square matrix element between those that first become nearly level, about 1.51 eV from the edge and 0.73 Å⁻¹ apart, times the cell's volume. Where a second band is nearly level at the same wavevector, the mean includes the element with it too, which may be zero by symmetry. In the Born approximation the rate of scattering between them goes as its square. It isn't a mobility, and says nothing of scattering between other states. It's left out where the dopant mixes them strongly with further levels.", "known_error": "For 11 isovalent dopants in tetrahedral hosts and In₂O₃, HSE06's change of gap, with the lattice free, always had the measured sign, and a median error of 0.02 eV, or 18% (15 to 34% in the meta-GGAs). It missed our check on the differences between one host's dopants. In our tests on F in ZnO and Al in Si, a cutoff of 620 eV with finer grids moved the meta-GGAs' change of gap, Fermi level and mass by at most 1%. For Al in 54 atoms of Si, a finer k-mesh moved HSE06's by 3%, 1% and under 1%. The array's shape matters. For 147 dopants in two shapes of cell, scaled to one concentration, r²SCAN's change of gap differed by a median of 0.012 eV (28% of it), and for one in ten by over 0.04 eV, or more than its own size. ", "HSE06, a screened hybrid": {"k_mesh": "2×2×2, shifted off Γ", "spin": "It was run without spin.", "outcome": "It gives no free carriers.", "undoped_gap_eV": 2.995, "gap_change_eV": -0.005, "conduction_edge": {"shift_eV": 0.02, "weight_kept_percent": 100, "on_the_dopant_percent": 1.2}, "valence_edge": {"shift_eV": 0.025, "weight_kept_percent": 97, "on_the_dopant_percent": 0.0}, "gap_between_the_cell's_filled_and_empty_bands_at_the_k_points_run_eV": 2.989, "conduction_band_at_the_level_that_one_electron_for_each_dopant_would_reach": {"slope_over_the_undoped_band's": 0.99, "with_only_the_seven_nearest_put_down_to_the_array": 0.99, "with_the_array's_own_slowing": 0.98, "weight_kept_percent": 98, "on_the_dopant_percent": 0.7, "mostly_in_its_shell": "s", "on_the_replaced_atom_when_undoped_percent": 2.9}, "scattering_potential_for_electrons_eV_ang3": 51.0}, "r²SCAN, a meta-GGA": {"k_mesh": "5×5×5, through Γ", "spin": "It was run without spin.", "outcome": "It gives no free carriers.", "undoped_gap_eV": 1.749, "gap_change_eV": 0.009, "conduction_edge": {"shift_eV": 0.022, "weight_kept_percent": 100, "on_the_dopant_percent": 1.1}, "valence_edge": {"shift_eV": 0.013, "weight_kept_percent": 98, "on_the_dopant_percent": 0.0}, "gap_between_the_cell's_filled_and_empty_bands_at_the_k_points_run_eV": 1.756, "conduction_band_at_the_level_that_one_electron_for_each_dopant_would_reach": {"slope_over_the_undoped_band's": 0.98, "with_only_the_seven_nearest_put_down_to_the_array": 0.98, "with_the_array's_own_slowing": 0.98, "weight_kept_percent": 98, "on_the_dopant_percent": 0.6, "mostly_in_its_shell": "s", "on_the_replaced_atom_when_undoped_percent": 3.0}, "scattering_potential_for_electrons_eV_ang3": 47.0}, "TASK, a meta-GGA made for band gaps": {"k_mesh": "5×5×5, through Γ", "spin": "It was run without spin.", "outcome": "It gives no free carriers.", "undoped_gap_eV": 2.672, "gap_change_eV": 0.014, "conduction_edge": {"shift_eV": 0.027, "weight_kept_percent": 100, "on_the_dopant_percent": 0.8}, "valence_edge": {"shift_eV": 0.014, "weight_kept_percent": 98, "on_the_dopant_percent": 0.0}, "gap_between_the_cell's_filled_and_empty_bands_at_the_k_points_run_eV": 2.684, "conduction_band_at_the_level_that_one_electron_for_each_dopant_would_reach": {"slope_over_the_undoped_band's": 0.98, "with_only_the_seven_nearest_put_down_to_the_array": 0.98, "with_the_array's_own_slowing": 0.98, "weight_kept_percent": 98, "on_the_dopant_percent": 0.5, "on_the_replaced_atom_when_undoped_percent": 2.8}, "scattering_potential_for_electrons_eV_ang3": 56.0}, "LAK, a meta-GGA made for gaps and bonding": {"k_mesh": "5×5×5, through Γ", "spin": "It was run without spin.", "outcome": "It gives no free carriers.", "undoped_gap_eV": 1.981, "gap_change_eV": 0.002, "conduction_edge": {"shift_eV": 0.015, "weight_kept_percent": 100, "on_the_dopant_percent": 1.1}, "valence_edge": {"shift_eV": 0.013, "weight_kept_percent": 98, "on_the_dopant_percent": 0.0}, "gap_between_the_cell's_filled_and_empty_bands_at_the_k_points_run_eV": 1.981, "conduction_band_at_the_level_that_one_electron_for_each_dopant_would_reach": {"slope_over_the_undoped_band's": 0.99, "with_only_the_seven_nearest_put_down_to_the_array": 0.99, "with_the_array's_own_slowing": 0.98, "weight_kept_percent": 98, "on_the_dopant_percent": 0.7, "mostly_in_its_shell": "s", "on_the_replaced_atom_when_undoped_percent": 2.9}, "scattering_potential_for_electrons_eV_ang3": 50.0}, "agreement": "The methods agree on the number of free carriers. At the undoped lattice the gap changes by no more than 0.01 eV in HSE06, r²SCAN and LAK, and widens in TASK."}, "run_times": ["PBEsol relaxation of a doped cell in VASP, 6 runs (63 atoms): 206 to 616 s each on 8 vCPUs (AMD EPYC, Intel Xeon).", "r²SCAN relaxation of a doped cell in VASP, 3 runs (63 atoms): 1,663 to 2,416 s each on 32 vCPUs (AMD EPYC, Intel Xeon).", "r²SCAN stress of the doped cell in VASP (63 atoms): 3,618 s on 32 vCPUs (AMD EPYC).", "r²SCAN stress of the undoped cell in VASP (63 atoms): 3,792 s on 32 vCPUs (AMD EPYC).", "r²SCAN bands of the doped cell in VASP (63 atoms): 1,991 s on 32 vCPUs (Intel Xeon).", "r²SCAN bands of the undoped cell in VASP (63 atoms): 2,263 s on 32 vCPUs (AMD EPYC).", "TASK bands of the doped cell in VASP (63 atoms): 6,646 s on 32 vCPUs (AMD EPYC).", "TASK bands of the undoped cell in VASP (63 atoms): 4,301 s on 32 vCPUs (AMD EPYC).", "LAK bands of the doped cell in VASP (63 atoms): 2,105 s on 32 vCPUs (AMD EPYC).", "LAK bands of the undoped cell in VASP (63 atoms): 1,437 s on 32 vCPUs (Intel Xeon).", "HSE06 bands of the doped cell in VASP (63 atoms): 7,567 s on 32 vCPUs (AMD EPYC).", "HSE06 bands of the undoped cell in VASP (63 atoms): 5,249 s on 32 vCPUs (AMD EPYC)."]}